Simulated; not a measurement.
{"formula": "Pr2MoC2", "space_group": "P4_2/mnm", "property": "phonon-limited electrical resistivity", "method": {"name": "Harmonic phonons and their coupling to the electrons by linear response in r²SCAN, without spin–orbit coupling, and then the Boltzmann equation, whose result our own script scales to the converged plasma energy", "program": "our DFT code", "known_error": "In our tests it gave 0.35 to 1.6 times the measured resistivities of 37 compounds, and typically 0.85 times, but no crystal in those tests has 4f moments."}, "notes": ["The mesh of phonons stands for a supercell 12 Å wide. The electrons' smearing of 0.4 eV, with which the phonons were calculated, can hide a weak charge-density wave. For the sums over the Fermi surface, the phonons and their coupling were interpolated onto a much denser mesh.", "The resistivity that is given without an axis is the inverse of the conductivity's mean over directions, the mean free path is a mean too, and the plasma energy a root mean square.", "The 4f moments of Pr, which would scatter the carriers too, are left out.", "In our tests on 20 superconductors, λ in r²SCAN was typically 1.5 times the value inferred from experiment.", "The remaining notes are on the crystal's structure and ground state.", "Pr is calculated as trivalent, with its 4f electrons held in the core, so their moment and levels are left out. Its PAW file is pslibrary's, regenerated with an added f projector that was set by agreement with VASP."], "caution": "Some of these results are doubtful; see the notes after them.", "structure": {"cell": {"a": 5.852, "c": 10.508}, "sites": [["Pr", "8j", 0.1968, 0.1968, 0.3446], ["Mo", "4f", 0.1752, 0.1752, 0], ["C", "4c", 0, 0.5, 0], ["C", "4e", 0, 0, 0.1406]], "relaxed_in": "r²SCAN", "starting_structure": "a measured one from the Crystallography Open Database"}, "values": {"resistivity_300K_microohm_cm": 110, "resistivity_by_axis_300K_microohm_cm": {"a": 84, "c": 350}, "resistivity_rise_300K_percent_per_K": 0.43, "resistivity_77K_microohm_cm": 12, "resistivity_of_8nm_wire_along_best_of_three_axes_300K_microohm_cm": 110, "current_weighted_mean_free_path_300K_nm": 3.0, "drude_lifetime_300K_fs": 9.7, "electronic_thermal_conductivity_by_wiedemann_franz_300K_W_per_m_K": 6.5, "plasma_energy_eV": 2.1, "plasma_energy_by_axis_eV": {"a": 2.5, "c": 1.1}, "root_mean_square_fermi_speed_1e6_m_per_s": 0.24, "states_of_both_spins_at_fermi_level_per_eV_per_atom": 0.53, "electron_phonon_coupling_lambda": 0.5, "transport_electron_phonon_coupling": 0.53, "phonon_energy_below_which_half_of_the_transport_coupling_lies_meV": 25, "phonon_energy_below_which_half_of_the_resistivity_at_77K_lies_meV": 14}, "ground_state": {"method": "r²SCAN", "program": "our DFT code", "energy_above_hull_meV_per_atom": 0, "magnetic_order_without_4f_moments": "none"}, "notes_on_the_results": {"notes": ["The density of states is averaged over much less than 0.1 eV, and a mean over that range differs from it.", "In μΩ cm, the resistivity is 1207 times the transport coupling, λ_tr, over the square of the plasma energy in eV, times 0.84 for how fully 300 K excites the phonons, and times 0.94 for the rest: the current favours the states that scatter least, and the bands change within kT of the Fermi level. The rise with temperature and the value at 77 K are by Ziman's formula, which at 77 K lay 10 to 80% above the full Boltzmann equation in our tests.", "The wire is a square one along a, the best of three directions at right angles, whose walls scatter every electron diffusely. Wires in other directions may differ: in our two tests on cubic metals, they gave up to 7% more in NiAl, and about twice as much in ReO₃.", "The mean free path isn't scaled to the converged plasma energy, and its convergence with the mesh for the Fermi surface wasn't checked. With an eighth of the points on the mesh for the Fermi surface, the resistivity comes out within 1%, and the wire's differs by 1%. The full mesh's density of states is within 3% of the converged one. The phonons' own mesh wasn't refined. At q = (0, 0, 0.5), q = (0.5, 0, 0) and q = (0.5, 0.5, 0.5) in the reciprocal axes of the cell that is given, where a distortion would double the primitive cell, the phonons are merely interpolated, so an instability there could be missed."]}, "run_times": {"this_property": ["Our DFT code, r²SCAN single point (20 atoms, 36 k-points): 15 s on 4 vCPUs (Intel Xeon).", "Our DFT code, r²SCAN single point (20 atoms, 294 k-points): 7 s on 16 vCPUs (AMD EPYC).", "Our DFT code, r²SCAN relaxation (20 atoms, 100 k-points, 4 steps): 7 s on 16 vCPUs (AMD EPYC).", "Our DFT code, r²SCAN DFPT electron–phonon coupling with its ground state, Boltzmann resistivity and Eliashberg equations (20 atoms, 108 k-points, 4-point q-mesh, 2,048-point fine k- and q-mesh): 62 min on 60 vCPUs (Intel Xeon).", "Together these used 62 vCPU-hours."]}}